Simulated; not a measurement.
{"formula": "Ba4SiAs4", "space_group": "P-43n", "property": "refractive index and optical absorption", "method": {"name": "r²SCAN+rVV10 by independent particles, moved to HSE06's gap, without excitons, local fields, phonons or spin–orbit coupling", "program": "dft", "known_error": "In our tests on 54 crystals with direct gaps over 1.2 eV, it missed the refractive index measured below the gap by 3% on average, while Abbe numbers were about a quarter too high, and absorption near the edge was often only half the measured."}, "notes": ["The onsets share the error of HSE06's gap. In our tests on 150 semiconductors to which it gave 1 to 4 eV, HSE06 missed the measured gap by 0.3 eV on average, and was up to about 1 eV too narrow in ionic ones.", "The remaining notes are on the crystal's structure and ground state.", "The gap in r²SCAN+rVV10 is typically 20 to 30% too narrow, by our tests."], "caution": "Some of these results are doubtful; see the notes after them.", "structure": {"cell": {"a": 13.325}, "sites": [["Ba", "8e", 0.145, 0.145, 0.145], ["Ba", "24i", 0.0949, 0.3551, 0.8678], ["Si", "2a", 0, 0, 0], ["Si", "6c", 0.25, 0.5, 0], ["As", "8e", 0.3961, 0.3961, 0.3961], ["As", "24i", 0.1029, 0.3483, 0.6115]], "relaxed_in": "r²SCAN+rVV10", "starting_structure": "a measured one from the Crystallography Open Database"}, "values": {"refractive_index_at_long_wavelengths": 2.91, "electronic_permittivity": 8.45, "refractive_index_at_589_nm": 3.56, "abbe_number": null, "onset_of_direct_absorption_at_1_per_μm_eV": 1.64, "onset_above_band_gap_eV": 0.04, "onset_of_direct_absorption_at_10_per_μm_eV": 1.95, "direct_absorption_at_589_nm_per_μm": 18, "efficiency_of_an_ideal_solar_cell_0.5_μm_thick_by_direct_absorption_percent": 29.0}, "ground_state": {"method": "r²SCAN+rVV10", "program": "dft", "energy_above_hull_meV_per_atom": 0, "magnetic_order": "none"}, "notes_on_the_results": {"notes": ["Every transition is moved up by 0.36 eV, which makes the least direct gap 1.61 eV, as in HSE06. That is also its band gap, to within 0.02 eV.", "The transition across r²SCAN+rVV10's least direct gap, at Γ, is weak: its Kane energy 2|p|²/m is 0.32 eV, as a mean over polarisations. Several states lie at each end, and the Kane energy is summed over those at one end. The first transition at that point whose mean Kane energy is 1 eV or more lies 0.39 eV higher.", "Up to 9 eV, the mean ε₂, smoothed by 0.1 eV, has a peak of 10 at 5.1 eV.", "Light of 589 nm lies above the direct gap, so the index there is the real part of a complex one, which we haven't tested and which can change fast with the wavelength. The index doesn't rise from 656 nm to 486, where it is 3.65 and 3.33, so it has no Abbe number.", "Sunlight (AM1.5G) offers 25.5 mA/cm² above the band gap of 1.60 eV, of which a film 500 nm thick on a mirror, with no reflection at its front, absorbs 24.3. With only the radiative loss of a perfect absorber with that gap, a film's efficiency would be 29.0%.", "Spin–orbit coupling, which is left out, narrows the band gap by 0.05 eV, and may move the onsets by as much."]}, "run_times": {"this_property": ["HSE06 single point with band energies (72 atoms, 4 k-points, bands at 1 k-point): 1.7 min on 32 vCPUs (Intel Xeon).", "r²SCAN+rVV10 single point with independent-particle optics (72 atoms, 3×3×3 k-mesh, 980 bands, k·p interpolation between the k-points): 3.6 min on 16 vCPUs (AMD EPYC).", "r²SCAN+rVV10 single point with independent-particle optics (72 atoms, 3×3×3 k-mesh, 1 k-point for the optics, 275 empty bands): 2.8 min on 16 vCPUs (AMD EPYC).", "Together these used 2.6 vCPU-hours."]}}